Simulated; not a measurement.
{"formula": "AuAlS2", "space_group": "P6_3/mmc", "property": "surface energy and band edges", "of": {"face": "(1 0 -1 1)", "termination": "half a plane of Al, with S at 0.77 Å beneath it as cut"}, "method": {"name": "r²SCAN on a slab, with HSE06 for the band edges that are marked so", "program": "dft", "known_error": "In our tests on ten faces, ionisation energies were on average 0.4 eV off in HSE06 and 0.8 in r²SCAN, and up to 1.1 and 1.7 too low (MgO), and seven faces' affinities 0.3 and 0.4 eV off on average, and up to 0.9 and 1.2; the surface energy is untested."}, "notes": ["The cut leaves half of one plane on each side, and a face that ends in a whole plane can have very different values.", "The cut breaks 9.7 Al–S (2.41 Å) bonds per nm², for the two new faces together.", "The slab is bare and stoichiometric. A learned potential (PET-OMat) chose its cut and starting positions, from which r²SCAN relaxed it, with its middle held. A reconstruction may have been missed.", "The values leave out spin–orbit coupling.", "The remaining notes are on the crystal's structure and ground state.", "The gap in r²SCAN is typically 20 to 30% too narrow, by our tests."], "caution": "Some of these results are doubtful; see the notes after them.", "values": {"surface_energy_J_per_m2": 0.58, "ionisation_energy_eV": 6.0, "electron_affinity_eV": 4.03, "ionisation_energy_hse06_eV": 6.38, "electron_affinity_hse06_eV": 3.94, "gap_at_face_eV": 1.97, "tensile_surface_stress_averaged_over_directions_N_per_m": 0.2, "outer_atoms_move_out_from_slab_middle_A": {"Al": -0.96}}, "structure": {"cell": {"a": 3.541, "c": 14.285}, "sites": [["Au", "2c", "1/3", "2/3", 0.25], ["Al", "2a", 0, 0, 0], ["S", "4f", "1/3", "2/3", 0.089]], "relaxed_in": "r²SCAN", "starting_structure": "a calculated one, made by putting other elements into a structure from the Materials Project or the Crystallography Open Database and relaxing it with the learned potential PET-OMat", "slab": {"atoms": 96, "thickness_A": 18.0, "surface_cell": {"a": 7.08, "b": 14.72, "gamma": 83.1}}}, "ground_state": {"method": "r²SCAN", "program": "dft", "energy_above_hull_meV_per_atom": 0, "magnetic_order": "none"}, "notes_on_the_results": {"notes": ["Relaxing moves Al atoms by up to 1.0 Å, so the values are of a face that has rearranged, and may no longer end as it was cut."]}, "run_times": {"this_property": ["The learned potential PET-OMat, first guess at the structure, which DFT may not use (8 atoms): 10 s on 4 vCPUs (AMD EPYC).", "The learned potential PET-OMat, screening and relaxations of candidate slabs, 3 runs (at most 128 atoms): from 41 s (1 face) to 5.3 min (13 faces) on 16 vCPUs, summing to 7.9 min.", "r²SCAN relaxation in a fixed cell, 6 runs (cell with vacuum): from 17 s (32 atoms, 10 k-points, 4 steps) to 2.3 min (96 atoms, 6 k-points, 7 steps) on 16 vCPUs, summing to 5.5 min.", "r²SCAN single point, 6 runs: from 7 s (8 atoms, 96 k-points) to 57 s (32 atoms, 12 k-points, cell with vacuum) on 4 vCPUs (Intel Xeon), summing to 1.9 min.", "r²SCAN single point, 6 runs (cell with vacuum): from 15 s (64 atoms, 2 k-points) to 52 s (72 atoms, 8 k-points) on 16 vCPUs (Intel Xeon), summing to 3.7 min.", "r²SCAN single point with band energies, 3 runs (cell with vacuum): from 60 s (48 atoms, 12 k-points, bands at 23 k-points) to 2.8 min (96 atoms, 6 k-points, bands at 17 k-points) on 16 vCPUs (Intel Xeon), summing to 5.1 min.", "r²SCAN single point with band energies, 2 runs (8 atoms, bands at 1 k-point): 8 s (98 k-points) and 8 s (72 k-points) on 4 vCPUs (Intel Xeon).", "HSE06 single point with band energies (8 atoms, 98 k-points, bands at 4 k-points): 37 s on 16 vCPUs (Intel Xeon).", "HSE06 single point, 3 runs (cell with vacuum): from 53 s (32 atoms, 4 k-points) to 86 s (64 atoms, 2 k-points) on 16 vCPUs (Intel Xeon), summing to 3.6 min.", "Together these used 7.2 vCPU-hours.", "These runs were for 3 cuts of its faces together."]}}